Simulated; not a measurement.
{"formula": "AgAuP3", "space_group": "C2/m", "property": "relaxed structure and formation energy", "method": {"name": "r²SCAN", "program": "dft", "known_error": "On compounds other than oxides and halides in our tests, it missed measured formation enthalpies by 0.06 eV per atom and volumes by 1.6% on average. Its competing phases and elements may have used any of our builds. Put on one zero, their energies agreed within 0.13 meV per atom in nine of ten, but about one magnetic run in fifty ended in another state."}, "notes": ["A learned potential took the relaxation's first steps, and DFT finished it. No distortion of lower symmetry was looked for, except any that an order of spins or orbitals brings, so the crystal may be unstable against one.", "The values with spin–orbit coupling rest on a further run, with no atom moved. All the others leave it out.", "The hull is built from a list of measured and predicted phases of these elements, in the same method. Most of those were relaxed by a learned potential and then loosely by DFT, which in a few left the potential's cell as it was.", "In our tests the cohesive energies of 22 transition metals missed by 0.4 eV per atom on average, and a compound carries its elements' errors in proportion.", "A label such as P1 counts that element's sites, in the structure's order.", "The formation energy is relative to fcc Ag, fcc Au and black P (measured enthalpies usually start from red P or else from white P, which lies higher)."], "caution": "Some of these results are doubtful; see the notes after them.", "structure": {"cell": {"a": 5.829, "b": 14.81, "c": 4.727, "beta": 106.85}, "sites": [["Ag", "4e", 0.25, 0.25, 0], ["Au", "4h", 0, 0.1096, 0.5], ["P", "4i", 0.3171, 0, 0.0335], ["P", "8j", 0.1671, 0.3802, 0.681]], "relaxed_in": "r²SCAN", "before_relaxation": {"source": "a calculated one, made by putting other elements into a structure from the Materials Project or the Crystallography Open Database and relaxing it with the learned potential PET-OMat", "space_group": "C2/m", "cell": {"a": 5.886, "b": 14.891, "c": 4.749, "beta": 107.77}, "sites": [["Ag", "4e", 0.25, 0.25, 0], ["Au", "4h", 0, 0.1063, 0.5], ["P", "4i", 0.3161, 0, 0.025], ["P", "8j", 0.1696, 0.3811, 0.6836]]}}, "values": {"formation_energy_eV_per_atom": -0.106, "energy_above_hull_meV_per_atom": 7, "cohesive_energy_eV_per_atom": 3.4, "band_gap_eV": 0.22, "gap_is_direct": false, "least_direct_gap_eV": 1.02, "density_g_per_cm3": 6.76, "volume_Å3_per_atom": 19.53, "magnetic_order": "none", "formation_energy_with_spin_orbit_eV_per_atom": -0.103, "band_gap_with_spin_orbit_eV": 0.19, "least_direct_gap_with_spin_orbit_eV": 0.96, "dimensions_of_bonding": 3, "is_polar": false, "nearest_neighbours_Å": {"P–P": 2.19, "Au–P": 2.34, "Ag–P": 2.41}, "neighbours": {"Ag": "2 P at 2.41 Å (180° apart) and 2 Ag at 2.91 Å", "Au": "4 P (2 at 2.34 and 2 at 3.12 Å, the nearest two 173° apart) [AuP₄, with angles of 88, 96, 117 and 173°; 4 more P at 3.64 to 3.73 Å]", "P1": "3 P (2 at 2.21 and 1 at 2.24 Å) and 2 Au at 3.12 Å", "P2": "2 P at 2.19 and 2.21 Å, 1 Au at 2.34 Å and 1 Ag at 2.41 Å"}, "shortest_distances_of_other_pairs_Å": {"Ag–Au": 3.17, "Au–Au": 3.25}, "lowest_mixture_of_other_formulas": [{"formula": "Au2P3", "space_group": "C2/m", "share_of_atoms": 0.5, "formation_energy_eV_per_atom": -0.166, "structure_is_from": "the Materials Project"}, {"formula": "Ag3P11", "space_group": "Cm", "share_of_atoms": 0.382, "formation_energy_eV_per_atom": -0.06, "structure_is_from": "the Materials Project"}, {"formula": "Ag", "share_of_atoms": 0.118}], "energy_above_that_mixture_meV_per_atom": 0}, "notes_on_the_results": {"notes": ["With a gap as narrow as this crystal's, r²SCAN can put the wrong valley lowest, as it does in Ge.", "Through its 4 P, Au shares an edge with 1 Au. That count leaves out Ag.", "The crystal lies 7 meV per atom above another structure of this formula, one from our own calculations in space group C2/m too but with its atoms arranged differently. That structure has a formation energy of −0.112 eV per atom and 19.3 Å³ per atom, and is listed with 10 atoms in its primitive cell. On its own mesh of k-points, that structure's gap is 0.4 eV in r²SCAN (a full calculation, which looks between those k-points, may find it up to 1 eV narrower, or closed).", "No moments survive from a start with parallel spins.", "The band gap is indirect, from Γ to the zone-boundary point k = (0, 0, 0.5). The least direct gap lies at the zone-boundary point k = (0, 0, 0.5). Here k is in the reciprocal axes of the conventional cell.", "In r²SCAN, a gap as narrow as this crystal's is often half the real one, or less."]}, "run_times": {"relaxation_and_ground_state": ["r²SCAN single point, 6 runs (10 atoms): from 8 s (60 k-points, light settings) to 20 s (256 k-points) on 4 vCPUs (AMD EPYC), summing to 76 s.", "r²SCAN relaxation (10 atoms, 108 k-points, 6 steps): 8 s on 16 vCPUs (AMD EPYC).", "r²SCAN single point with band energies (10 atoms, 135 k-points, bands at 212 k-points): 11 s on 16 vCPUs (AMD EPYC).", "r²SCAN single point with band energies (10 atoms, 135 k-points, bands at 10 k-points): 12 s on 4 vCPUs (AMD EPYC).", "r²SCAN+SOC single point with band energies (10 atoms, 60 k-points, bands at 12 k-points): 12 s on 16 vCPUs (AMD EPYC).", "Together these used 14 vCPU-minutes."]}}